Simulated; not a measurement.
{"formula": "Cu4Au5Al", "space_group": "P4/mmm", "property": "relaxed structure and formation energy", "method": {"name": "r²SCAN", "program": "our DFT code", "known_error": "On alloys and other crystals with few anions or none in our tests, it missed measured formation enthalpies by 0.05 eV per atom and volumes by 1.5% on average. Its competing phases and elements may have used any of our builds. Put on one zero, their energies agreed within 0.13 meV per atom in nine of ten, but about one magnetic run in fifty ended in another state."}, "notes": ["A learned potential took the relaxation's first steps, and DFT finished it. No distortion of lower symmetry was looked for, except any that an order of spins or orbitals brings, so the crystal may be unstable against one.", "The values with spin–orbit coupling rest on a further run, with no atom moved. All the others leave it out. In our tests on six compounds, our DFT code and VASP differed by 0.01 eV per atom on average in the coupling's effect on the formation energy.", "The hull is built from a list of measured and predicted phases of these elements, in the same method. Most of those were relaxed by a learned potential and then loosely by DFT, which in a few left the potential's cell as it was.", "In our tests the cohesive energies of 22 transition metals missed by 0.4 eV per atom on average, and a compound carries its elements' errors in proportion.", "The states at the Fermi level are averaged over about 0.1 eV.", "A label such as Cu1 counts that element's sites, in the structure's order.", "The formation energy is relative to fcc Cu, fcc Au and fcc Al.", "Our list of phases has no other structure of this formula, so none was compared."], "structure": {"cell": {"a": 3.181, "c": 14.599}, "sites": [["Cu", "2g", 0, 0, 0.0986], ["Cu", "2g", 0, 0, 0.2954], ["Au", "1c", 0.5, 0.5, 0], ["Au", "2h", 0.5, 0.5, 0.1974], ["Au", "2h", 0.5, 0.5, 0.3982], ["Al", "1b", 0, 0, 0.5]], "relaxed_in": "r²SCAN", "before_relaxation": {"source": "a calculated one from the Alexandria database", "space_group": "P4/mmm", "cell": {"a": 3.143, "c": 15.515}, "sites": [["Cu", "2g", 0, 0, 0.099], ["Cu", "2g", 0, 0, 0.296], ["Au", "1c", 0.5, 0.5, 0], ["Au", "2h", 0.5, 0.5, 0.1977], ["Au", "2h", 0.5, 0.5, 0.3993], ["Al", "1b", 0, 0, 0.5]]}}, "values": {"formation_energy_eV_per_atom": -0.12, "energy_above_hull_meV_per_atom": 20, "cohesive_energy_eV_per_atom": 3.75, "band_gap_eV": 0.0, "states_at_fermi_level_per_eV_per_atom": 0.28, "unenhanced_sommerfeld_coefficient_mJ_per_K2_per_mol_of_atoms": 0.66, "density_g_per_cm3": 14.23, "volume_Å3_per_atom": 14.77, "magnetic_order": "none", "formation_energy_with_spin_orbit_eV_per_atom": -0.133, "band_gap_with_spin_orbit_eV": 0.0, "states_at_fermi_level_with_spin_orbit_per_eV_per_atom": 0.28, "dimensions_of_bonding": 3, "is_polar": false, "nearest_neighbours_Å": {"Cu–Au": 2.67, "Au–Al": 2.7}, "neighbours": {"Cu1": "8 Au at 2.67 Å and 2 Cu at 2.87 and 2.88 Å", "Cu2": "8 Au (4 at 2.67 and 4 at 2.70 Å), 1 Cu at 2.87 Å and 1 Al at 2.99 Å", "Au1": "8 Cu at 2.67 Å and 2 Au at 2.88 Å", "Au2": "8 Cu at 2.67 Å and 2 Au at 2.88 and 2.93 Å", "Au3": "4 Al at 2.70 Å, 4 Cu at 2.70 Å and 6 Au (1 at 2.93, 1 at 2.97 and 4 at 3.18 Å)", "Al": "8 Au at 2.70 Å and 2 Cu at 2.99 Å"}, "shortest_distances_of_other_pairs_Å": {"Al–Al": 3.18}, "lowest_mixture_of_other_formulas": [{"formula": "Cu5Au6Al", "space_group": "P2/m", "share_of_atoms": 0.6, "formation_energy_eV_per_atom": -0.126, "structure_is_from": "Alexandria"}, {"formula": "Cu3Au4Al", "space_group": "I4/mmm", "share_of_atoms": 0.4, "formation_energy_eV_per_atom": -0.16, "structure_is_from": "Alexandria"}], "energy_above_that_mixture_meV_per_atom": 20}, "notes_on_the_results": {"notes": ["No lower state came from starting with parallel spins."]}, "run_times": {"relaxation_and_ground_state": ["The learned potential PET-MAD, first guess at the structure, which DFT may not use (10 atoms): 14 s on 4 vCPUs (AMD EPYC).", "Our DFT code, r²SCAN single point, 5 runs (10 atoms): from 14 s (256 k-points, light settings) to 26 s (576 k-points) on 4 vCPUs (Intel Xeon), summing to 1.7 min.", "Our DFT code, r²SCAN relaxation (10 atoms, 256 k-points, 6 steps): 40 s on 4 vCPUs (Intel Xeon).", "Our DFT code, r²SCAN relaxation (10 atoms, 576 k-points, 6 steps): 19 s on 16 vCPUs (Intel Xeon).", "Our DFT code, r²SCAN single point with band energies (10 atoms, 288 k-points, bands at 162 k-points): 17 s on 16 vCPUs (Intel Xeon).", "Our DFT code, r²SCAN single point with density of states (10 atoms, 162 k-points, 1,296-point k-mesh for the density of states): 26 s on 4 vCPUs (Intel Xeon).", "Our DFT code, r²SCAN+SOC single point with density of states (10 atoms, 162 k-points, 1,296-point k-mesh for the density of states): 20 s on 16 vCPUs (AMD EPYC).", "Together these used 27 vCPU-minutes."]}}